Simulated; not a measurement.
{"formula": "Y4Sb3Te", "space_group": "Pmmm", "property": "Bader charges", "method": {"name": "r²SCAN+rVV10, with Bader's analysis of the density", "program": "our DFT code", "known_error": "In our tests on over 100 crystals, our DFT code's and VASP's mean charges of an element differed by 0.01 e in the median, and by about 0.3 e at most, in perchlorates, where our DFT code's match a calculation with all the electrons."}, "notes": ["A Bader charge is not an oxidation state: in a salt it's usually smaller, and in an alloy it also counts how the atoms share the space.", "Our own script averages the atoms' charges, and gives any maximum of the density on a bond between two like atoms of a non-metal or metalloid to those atoms.", "Electrons between the atoms, as in an electride, count as an atom's unless the density has a maximum there.", "The values leave out spin–orbit coupling."], "values": {"mean_charges_e": {"Y": 1.72, "Sb": -1.81, "Te": -1.47}, "mean_basin_volumes_Å3": {"Y": 16.9, "Sb": 42.2, "Te": 41.0}}, "structure": {"cell": {"a": 4.365, "b": 6.171, "c": 8.731}, "sites": [["Y", "1a", 0, 0, 0], ["Y", "1c", 0, 0, 0.5], ["Y", "2t", 0.5, 0.5, 0.2419], ["Sb", "1e", 0, 0.5, 0], ["Sb", "2s", 0.5, 0, 0.2518], ["Te", "1g", 0, 0.5, 0.5]], "relaxed_in": "r²SCAN+rVV10", "starting_structure": "a calculated one from the Alexandria database"}, "ground_state": {"method": "r²SCAN+rVV10", "program": "our DFT code", "energy_above_hull_meV_per_atom": 2, "magnetic_order": "none"}, "run_times": {"this_property": ["Our DFT code, r²SCAN+rVV10 single point with Bader charges (8 atoms, 360 k-points): 28 s on 4 vCPUs (AMD EPYC)."]}}